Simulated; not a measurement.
{"formula": "RbMgMnBr5", "space_group": "C2/c", "property": "refractive index and optical absorption", "method": {"name": "r²SCAN+U+rVV10 by independent particles, moved to HSE06's gap, without excitons, local fields, phonons or spin–orbit coupling", "program": "dft", "known_error": "We have no test on magnets, and in our tests on 54 other crystals with direct gaps over 1.2 eV, it missed the refractive index measured below the gap by 3% on average."}, "notes": ["In a magnet one shift for all transitions is crude, and those within an ion's own shell, which colour many such crystals, are missing.", "The onsets share the error of HSE06's gap. We have no test on such salts of divalent manganese, and in our tests on ten ionic halides without moments, to which it gave 4 to 6 eV, HSE06 was 1.1 to 2.6 eV narrower than the measured band gap.", "The remaining notes are on the crystal's structure and ground state.", "In our tests on five chlorides and bromides, the gap in r²SCAN with a U was up to 1.5 eV too narrow.", "r²SCAN+U+rVV10 can choose the wrong magnetic order, or give one to a crystal that really has none."], "structure": {"cell": {"a": 9.1, "b": 12.28, "c": 9.676, "beta": 110.63}, "sites": [["Rb", "4e", 0, 0.3466, 0.25], ["Mg", "4a", 0, 0, 0], ["Mn", "4e", 0, 0.6857, 0.25], ["Br", "4e", 0, 0.0711, 0.25], ["Br", "8f", 0.115, 0.1985, 0.601], ["Br", "8f", 0.1932, 0.4289, 0.9494]], "relaxed_in": "r²SCAN+U+rVV10 (U = 1.7 eV on Mn)", "starting_structure": "a calculated one from the Alexandria database"}, "values": {"refractive_index_at_long_wavelengths": 1.77, "electronic_permittivity": 3.13, "refractive_index_at_589_nm": 1.81, "refractive_index_at_589_nm_by_polarisation": {"at 6° from a": 1.79, "along b": 1.8, "nearly perpendicular to the ab plane": 1.82}, "birefringence_at_long_wavelengths": 0.03, "birefringence_at_589_nm": 0.034, "abbe_number": 32, "onset_of_direct_absorption_at_1_per_μm_eV": 4.9, "onset_above_band_gap_eV": 0.07, "onset_of_direct_absorption_at_10_per_μm_eV": 5.32, "direct_absorption_at_589_nm_per_μm": 0, "efficiency_of_an_ideal_solar_cell_0.5_μm_thick_by_direct_absorption_percent": 0.0}, "ground_state": {"method": "r²SCAN+U+rVV10", "program": "dft", "energy_above_hull_meV_per_atom": 59, "magnetic_order": "antiferromagnetic"}, "notes_on_the_results": {"notes": ["Every transition is moved up by 0.58 eV, which makes the least direct gap 4.83 eV, as in HSE06. That is also its band gap.", "The transition across r²SCAN+U+rVV10's least direct gap is allowed: its Kane energy 2|p|²/m is 1.60 eV, as a mean over polarisations. Another strong transition lies only 0.12 eV higher, and isn't counted.", "Some polarisation reaches 1 per μm at 4.84 eV, and at 5.02 eV all of them do, a spread of 0.18 eV. The first polarisation lies nearly perpendicular to the bc plane and the last along b, 90° apart.", "Up to 12 eV, the mean ε₂, smoothed by 0.1 eV, has peaks of 2.6 at 6.2 eV and 4.6 at 9.3 eV."]}, "run_times": {"this_property": ["HSE06 single point with band energies (32 atoms, 6 k-points, bands at 6 k-points, spin-polarised): 99 s on 32 vCPUs (Intel Xeon).", "r²SCAN+U+rVV10 single point with independent-particle optics (32 atoms, 48 k-points, 24-point k-mesh for the optics, 333 bands, k·p interpolation between the k-points, spin-polarised): 7.8 min on 16 vCPUs (Intel Xeon).", "r²SCAN+U+rVV10 single point with independent-particle optics (32 atoms, 48 k-points, 1 k-point for the optics, 103 empty bands, spin-polarised): 3.6 min on 16 vCPUs (Intel Xeon).", "Together these used 3.9 vCPU-hours."]}}